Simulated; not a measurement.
{"formula": "Ca3SiO", "space_group": "Pnma", "property": "surface energy and band edges", "of": {"face": "(0 0 1)", "termination": "2 Ca, with Ca at 1.34 Å beneath it as cut"}, "method": {"name": "r²SCAN on a slab, with HSE06 for the band edges that are marked so", "program": "dft", "known_error": "In our tests on ten faces, ionisation energies were on average 0.4 eV off in HSE06 and 0.8 in r²SCAN, and up to 1.1 and 1.7 too low (MgO), and seven faces' affinities 0.3 and 0.4 eV off on average, and up to 0.9 and 1.2; the surface energy is untested."}, "notes": ["The band edges are the crystal's own, and leave out the face's states in the gap.", "The cut parts a slightly buckled plane of atoms, and a face that ends in the whole plane can have very different values.", "The cut breaks 19.2 Ca–Si (3.10 to 3.56 Å) and 6.4 Ca–O (2.36 Å) bonds per nm², for the two new faces together.", "The slab is bare and stoichiometric. A learned potential (PET-OMat) chose its cut and starting positions, from which r²SCAN relaxed it, with its middle held. A reconstruction may have been missed."], "caution": "Some of these results are doubtful; see the notes after them.", "values": {"surface_energy_J_per_m2": 0.86, "ionisation_energy_eV": 1.72, "electron_affinity_eV": 1.39, "ionisation_energy_hse06_eV": 1.8, "electron_affinity_hse06_eV": 1.19, "gap_at_face_eV": 0.15, "empty_surface_states_below_conduction_bottom_eV": 0.18, "tensile_surface_stress_averaged_over_directions_N_per_m": 0.7, "outer_atoms_move_out_from_slab_middle_A": {"Ca": -0.36}}, "structure": {"cell": {"a": 6.638, "b": 9.396, "c": 6.656}, "sites": [["Ca", "4c", -0.0016, 0.25, 0.035], ["Ca", "8d", 0.2366, 0.5177, 0.2634], ["Si", "4c", 0.0055, 0.25, 0.5009], ["O", "4a", 0, 0, 0]], "relaxed_in": "r²SCAN", "starting_structure": "a measured one from the Crystallography Open Database", "slab": {"atoms": 60, "thickness_A": 20.0, "surface_cell": {"a": 6.64, "b": 9.4, "gamma": 90.0}}}, "ground_state": {"method": "r²SCAN", "program": "dft", "energy_above_hull_meV_per_atom": 0, "magnetic_order": "none"}, "notes_on_the_results": {"notes": ["The ionisation energy lies outside the usual range, so it may be wrong.", "The surface stress isn't converged with thickness: a thinner slab gives 0.4 N/m.", "The remaining notes are on the crystal's structure and ground state.", "In r²SCAN, a gap as narrow as this crystal's is often half the real one, or less."]}, "run_times": {"this_property": ["The learned potential PET-OMat, first guess at the structure, which DFT may not use (20 atoms): 9 s on 4 vCPUs (AMD EPYC).", "The learned potential PET-OMat, screening and relaxations of candidate slabs, 3 runs (at most 128 atoms): from 71 s (1 face) to 4.9 min (12 faces) on 16 vCPUs (AMD EPYC), summing to 7.3 min.", "r²SCAN relaxation in a fixed cell, 7 runs (cell with vacuum): from 51 s (40 atoms, 12 k-points, 5 steps) to 6.1 min (120 atoms, 18 k-points, 5 steps) on 16 vCPUs, summing to 14 min.", "r²SCAN single point, 14 runs: from 17 s (40 atoms, 60 k-points) to 10 min (120 atoms, 45 k-points, cell with vacuum) on 16 vCPUs, summing to 34 min.", "r²SCAN single point, 5 runs: from 21 s (20 atoms, 90 k-points) to 59 s (40 atoms, 6 k-points, cell with vacuum) on 4 vCPUs (AMD EPYC), summing to 3.0 min.", "r²SCAN single point with band energies, 3 runs (bands at 14 k-points, cell with vacuum): from 84 s (60 atoms, 15 k-points) to 12 min (120 atoms, 45 k-points) on 16 vCPUs (AMD EPYC), summing to 15 min.", "r²SCAN single point with band energies, 2 runs (20 atoms, bands at 1 k-point): 15 s (32 k-points) and 15 s (54 k-points) on 4 vCPUs (AMD EPYC).", "HSE06 single point (20 atoms, 32 k-points): 24 s on 16 vCPUs (AMD EPYC).", "HSE06 single point, 2 runs (40 atoms, 6 k-points, cell with vacuum): 13 to 18 min each on 16 vCPUs (AMD EPYC).", "HSE06 single point (80 atoms, 8 k-points, cell with vacuum): 85 min on 32 vCPUs (AMD EPYC).", "Together these used 73 vCPU-hours.", "These runs were for 4 cuts of its faces together."]}}